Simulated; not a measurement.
{"formula": "GdGa", "space_group": "Cmcm", "property": "surface energy and work function", "of": {"face": "(0 0 1)", "termination": "GdGa, with GdGa at 2.07 Å beneath it as cut"}, "method": {"name": "r²SCAN on a slab", "program": "dft", "known_error": "In our r²SCAN tests on four faces of Fe and Ni, work functions were 0.25 to 1.0 eV too low, and Fe's mean surface energy matched measurement; other magnets' are untested."}, "notes": ["The slab was started in the crystal's magnetic order, and no other was tried at the face.", "The surface stress is rough: in our test on one face of a metal, it went from 0.8 to 1.9 N/m with the mesh and the thickness.", "The moments are sizes, for each element's outermost atoms, however deep those lie. Each is within a sphere whose radius is about 0.4 of its atom's shortest bond, so a change in that bond at the face changes the value by that alone.", "The slab is bare and stoichiometric. A learned potential (PET-OMat, with Tb for Gd) chose its cut and starting positions, from which r²SCAN relaxed it. A reconstruction may have been missed, and no other thickness was tried.", "The remaining notes are on the crystal's structure and ground state.", "r²SCAN can choose the wrong magnetic order in a metal."], "caution": "The crystal's structure or ground state is in some doubt; see the notes after the results.", "structure": {"cell": {"a": 4.252, "b": 11.096, "c": 4.137}, "sites": [["Gd", "4c", 0, 0.1442, 0.25], ["Ga", "4c", 0, 0.4304, 0.25]], "relaxed_in": "r²SCAN", "starting_structure": "a calculated one from the Materials Project", "slab": {"atoms": 12, "thickness_A": 12.4, "surface_cell": {"a": 4.25, "b": 5.94, "gamma": 69.0}}}, "values": {"surface_energy_J_per_m2": 1.29, "work_function_eV": 3.36, "tensile_surface_stress_averaged_over_directions_N_per_m": 1.1, "outer_atoms_move_out_from_slab_middle_A": {"Gd": -0.09, "Ga": -0.03}, "moment_within_spheres_of_topmost_atoms_μB": {"Gd": 7.27}, "their_moment_within_spheres_in_the_crystal_μB": {"Gd": 7.25}}, "ground_state": {"method": "r²SCAN", "program": "dft", "energy_above_hull_meV_per_atom": 0, "magnetic_order": "ferromagnetic"}, "notes_on_the_results": {"notes": ["The cut breaks 17.0 Gd–Ga (3.08 Å), 12.7 Gd–Gd (3.78 to 3.81 Å) and 4.2 Ga–Ga (2.58 Å) bonds per nm², for the two new faces together.", "The remaining notes are on the crystal's structure and ground state.", "Learned potentials relaxed some other structures of this formula and put them higher, and DFT didn't calculate them, so one may still be lower."]}, "run_times": {"this_property": ["The learned potential PET-OMat, first guess at the structure, which DFT may not use (4 atoms): 9 s on 4 vCPUs (AMD EPYC).", "The learned potential PET-OMat, screening and relaxations of candidate slabs, 3 runs (at most 96 atoms): from 22 s (1 face) to 66 s (12 faces) on 16 vCPUs, summing to 1.9 min.", "r²SCAN relaxation in a fixed cell, 3 runs (12 atoms, spin-polarised, cell with vacuum, 4 steps): from 22 s (81 k-points) to 31 s (63 k-points) on 16 vCPUs (AMD EPYC), summing to 79 s.", "r²SCAN single point, 6 runs (spin-polarised): from 11 s (4 atoms, 2,704 k-points) to 42 s (4 atoms, 2,380 k-points) on 16 vCPUs, summing to 3.3 min.", "Together these used 1.8 vCPU-hours.", "These runs were for 3 cuts of its faces together."]}}